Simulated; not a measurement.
{"formula": "BaRu(BO3)2", "space_group": "R-3", "property": "refractive index and optical absorption", "method": {"name": "r²SCAN by independent particles, moved to HSE06's gap, without excitons, local fields, phonons or spin–orbit coupling", "program": "dft", "known_error": "We have no test on magnets, and in our tests on 54 other crystals with direct gaps over 1.2 eV, it missed the refractive index measured below the gap by 3% on average."}, "notes": ["The onsets share the error of HSE06's gap. In our one test on a magnet of a 4d or 5d metal HSE06's gap was about 2 eV wider than the measured one, and in 44 magnetic insulators of 3d metals it missed by 0.7 eV on average.", "The remaining notes are on the crystal's structure and ground state.", "r²SCAN can choose the wrong magnetic order, or give one to a crystal that really has none."], "caution": "Some of these results are doubtful; see the notes after them.", "values": {"refractive_index_at_long_wavelengths": 2.12, "electronic_permittivity": 4.54, "refractive_index_at_589_nm": 3.99, "refractive_index_at_589_nm_by_polarisation": {"across c": 5.02, "along c": 1.94}, "birefringence_at_long_wavelengths": 0.38, "birefringence_at_589_nm": 3.085, "abbe_number": null, "onset_of_direct_absorption_at_1_per_μm_eV": 2.1, "onset_above_band_gap_eV": 0.19, "onset_of_direct_absorption_at_10_per_μm_eV": 2.1, "direct_absorption_at_589_nm_per_μm": 25, "efficiency_of_an_ideal_solar_cell_0.5_μm_thick_by_direct_absorption_percent": 14.8}, "structure": {"cell": {"a": 5.014, "c": 17.075}, "sites": [["Ba", "3a", 0, 0, 0], ["Ru", "3b", 0, 0, 0.5], ["B", "6c", 0, 0, 0.2288], ["O", "18f", 0.0296, 0.4406, 0.9009]], "relaxed_in": "r²SCAN", "starting_structure": "a calculated one from the Alexandria database"}, "ground_state": {"method": "r²SCAN", "program": "dft", "energy_above_hull_meV_per_atom": 71, "magnetic_order": "antiferromagnetic", "kind_of_order_is_decided_in_this_method": false}, "notes_on_the_results": {"notes": ["Every transition is moved up by 1.55 eV, which makes the least direct gap 2.10 eV, as in HSE06. The band gap in HSE06 is 1.92 eV, and without phonons nothing is absorbed between the two.", "The transition across r²SCAN's least direct gap is weak: its Kane energy 2|p|²/m is 0.09 eV, as a mean over polarisations (0.14 across c and 0.00 along c). No transition at that point up to 3.0 eV higher has a mean Kane energy of 1 eV. But absorption is strong just above that gap, so the transition across the least direct gap doesn't describe the edge.", "Some polarisation reaches 1 per μm at 2.10 eV, and at 2.70 eV all of them do, a spread of 0.60 eV. By axis, it is first reached at 2.10 eV across c and 2.68 eV along c. In between, the strongest absorption falls back to 0.00 per μm, at 2.60 eV.", "Up to 9 eV, the mean ε₂, smoothed by 0.1 eV, has peaks of 7.7 at 2.2 eV, 2.8 at 4.3 eV, 2.7 at 5.1 eV and 3.4 at 7.2 eV.", "Light of 589 nm lies above the direct gap, so the index there is the real part of a complex one, which we haven't tested and which can change fast with the wavelength. The mean index doesn't rise from 656 nm to 486, where it is 2.60 and 1.22, so it has no Abbe number.", "The mean indices, the absorption, its onsets and the efficiency are from n and k averaged over the three principal polarisations, whose permittivities are the eigenvalues of the complex tensor. The electronic permittivity is the mean of those eigenvalues in the static limit, and so needn't be the mean index squared. At 589 nm the three polarisations have indices of 1.94, 5.02 and 5.02, and coefficients 4πk/λ of 0.02, 37 and 37 per μm. Where the polarisations differ much, a real film or powder can be far from their mean, depending on its grains' size and orientation.", "Sunlight (AM1.5G) offers 16.6 mA/cm² above the band gap of 1.92 eV, of which a film 500 nm thick on a mirror, with no reflection at its front, absorbs 10.0 by direct transitions. With only the radiative loss of a perfect absorber with that gap, a film's efficiency would be 14.8%. That is as uncertain as the absorption near the edge.", "The shift exceeds the gap that it corrects, so the strength of the absorption near the edge is uncertain. Where that absorption is strong, the index is uncertain too, even at long wavelengths. In a magnet one shift for all transitions is crude, and those within an ion's own shell, which colour many such crystals, are missing.", "HSE06 can hold up moments and open a false gap in a compound of a 4d or 5d metal that is really a metal, as many ruthenates and molybdates are.", "The remaining notes are on the crystal's structure and ground state.", "The magnetic order is undecided, since the lowest states are too close to rank with confidence.", "The gap depends on the order: in r²SCAN and on the same k-points, another state, with a net moment of 2.0 μB per formula unit, has a gap that is 0.07 eV narrower.", "Without a U, the gap in r²SCAN of a compound with moments on an open d shell can be several times too narrow.", "The ground state leaves out spin–orbit coupling, which is strong on Ru, and can change or remove the moments, and with them the order and any gap."]}, "run_times": {"this_property": ["HSE06 single point with band energies (20 atoms, 32 k-points, bands at 4 k-points, spin-polarised): 45 s on 16 vCPUs (AMD EPYC).", "r²SCAN single point with independent-particle optics (20 atoms, 200 k-points, 144 bands, k·p interpolation between the k-points, spin-polarised): 43 s on 16 vCPUs (AMD EPYC).", "r²SCAN single point with independent-particle optics (20 atoms, 200 k-points, 1 k-point for the optics, 46 empty bands, spin-polarised): 18 s on 16 vCPUs (AMD EPYC).", "Together these used 28 vCPU-minutes."]}}